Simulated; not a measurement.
{"formula": "La2MgRh2", "space_group": "P4/mbm", "property": "orbital make-up of the electronic states", "method": {"name": "r²SCAN, with Löwdin's projections of the states", "program": "our DFT code", "known_error": "In our tests on 61 crystals, our DFT code and VASP agreed within 0.05 eV on a centre and 1 point on a share nine times in ten, but another choice of orbitals often changes a share by 10 to 60% of itself, and typically moves a centre by 0.1 eV, or by 0.3 for an early metal's d and 0.7 for a metal's p."}, "notes": ["Our DFT code projects the states on free atoms' orbitals, made orthogonal by Löwdin's method, and our own script averages over energy, so counts and shares are approximate.", "A shell's centre is the mean energy of the middle 80% of its filled states, over all its element's atoms, and its marks are the means around their 10% and 90% points. Its count includes its share of the bonds, so a formally empty shell has one too.", "Energies are from the Fermi level, and states are counted down to −12 eV, or −17 for La 5d. A shell may have gaps between its marks, so its centre is a mean and needn't be a level. Weight in a distant band can pull a mark far out, and the centre too.", "Densities of states are of both spins, and are converged to about 5%, except beside narrow peaks and in dips. Those at the Fermi level are averaged over about 0.1 eV, so beside a steep edge they take in its tail.", "The rest of the states lies in shells that aren't named, such as most elements' outer s, or in no orbital, as between the atoms. Most metals' empty p shells aren't projected on, so their neighbours' counts and shares take in part of that weight.", "The d shell of La is wide enough to take in part of the neighbours' states, so its weight in the filled states and at the Fermi level can be too high.", "The f shell of La is empty in the free atom, so its count is mixed in from other states, and its weight in the filled states and at the Fermi level depends much on the projection."], "structure": {"cell": {"a": 7.787, "c": 3.885}, "sites": [["La", "4g", 0.1608, 0.6608, 0], ["Mg", "2b", 0, 0, 0.5], ["Rh", "4h", 0.3518, 0.8518, 0.5]], "relaxed_in": "r²SCAN", "starting_structure": "a calculated one from the Alexandria database"}, "values": {"filled_shells": {"La 5d": {"electrons_per_atom": 2.3, "centre_eV": -2.17, "lower_mark_eV": -3.5, "upper_mark_eV": -0.4}, "La 4f": {"electrons_per_atom": 0.2, "centre_eV": -1.59, "lower_mark_eV": -2.8, "upper_mark_eV": -0.3}, "Rh 4d": {"electrons_per_atom": 8.5, "centre_eV": -2.04, "lower_mark_eV": -3.0, "upper_mark_eV": -1.1}}, "states_at_the_fermi_level_per_eV_per_atom": 0.29, "mean_states_per_eV_per_atom_in_ranges_from_the_fermi_level": {"−1.5 to 0 eV": 0.83, "−0.3 to 0 eV": 0.64, "0 to 0.3 eV": 0.41, "0 to 1.5 eV": 0.66}, "shares_at_the_fermi_level_percent": {"La 5d": 39, "Rh 4d": 24, "La 4f": 4, "the rest": 32}, "states_at_the_fermi_level_per_eV_per_atom_of_its_element": {"La 5d": 0.28, "La 4f": 0.032, "Rh 4d": 0.17}}, "ground_state": {"method": "r²SCAN", "program": "our DFT code", "energy_above_hull_meV_per_atom": 69, "magnetic_order": "none"}, "notes_on_the_results": {"notes": ["Within 1.5 eV of the Fermi level the density of states, per eV and atom and averaged over about 0.1 eV, is highest (2.20) at the lower end of that range. Within 1.5 eV of the Fermi level it is lowest (0.27) at +0.05 eV."]}, "run_times": {"this_property": ["Our DFT code, r²SCAN single point with density of states (10 atoms, 225 k-points, 1,377-point k-mesh for the density of states): 15 s on 16 vCPUs (AMD EPYC)."]}}